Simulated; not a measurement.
{"formula": "GeO2", "space_group": "P4_2/mnm", "property": "point defect", "of": {"defect": "interstitial Ge"}, "method": {"name": "r²SCAN supercell at one k-point, searched from several starting structures in PBEsol, relaxed in VASP, given its energies by single points in our DFT code, corrected for its size, and set against HSE06's band edges, with VASP's changes of energy in a larger supercell of 234 atoms", "program": "VASP 6.6.1 for the supercells' structures, with our DFT code for their energies, our DFT code for the band edges and the permittivity, and pydefect 0.10.1 for the correction", "known_error": "This sort of defect wasn't checked systematically, but donors' levels deeper than 0.1 eV were 0.4 eV from measured ones on average, and anion vacancies' 0.6 eV; formation energies were 0.5 eV off for Schottky and Frenkel pairs, nearly all in halides, and a like calculation of neutral oxygen vacancies was 0.8 eV off; those tests had no larger supercell. All those tests but the oxygen vacancies' had VASP's energies for the supercells, and not our DFT code's. The cells weren't relaxed again in our DFT code, which would usually change the energies only slightly. A capture's relaxation and emission peak are more sensitive to that."}, "notes": ["Charges from +4 to 0 were calculated, in a supercell of 96 atoms whose images lie 10.5 Å apart. There, at one mean-value k-point, away from Γ, VASP relaxed 22 defect structures with PBEsol, and then, with r²SCAN, the best at each charge that the defect held. A relaxation stops, often at its first step in the second functional, once it is predicted to gain under 4 meV more in the first or 8 meV in the second, and that gain is counted. One that runs out of steps may have up to 50 meV left. The size correction (after Kumagai and Oba) uses a static permittivity of 10.4 to 14.1 by axis.", "The remaining notes are on the crystal's structure and ground state.", "The gap in r²SCAN is typically 20 to 30% too narrow, by our tests."], "caution": "Some of these results are doubtful; see the notes after them.", "structure": {"cell": {"a": 4.411, "c": 2.87}, "sites": [["Ge", "2a", 0, 0, 0], ["O", "4f", 0.306, 0.306, 0]], "relaxed_in": "r²SCAN", "starting_structure": "a measured one from the Crystallography Open Database"}, "values": {"host_band_gap_eV": 3.73, "stable_charges": [4, 2, 1, 0], "further_charges_may_be_stable": true, "transition_levels": [{"charges": "+4/+2", "above_valence_band_eV": 2.42, "below_conduction_band_eV": 1.32}, {"charges": "+2/+1", "above_valence_band_eV": null, "below_conduction_band_eV": null}, {"charges": "+1/0", "above_valence_band_eV": 3.71, "below_conduction_band_eV": 0.02, "kind": "shallow donor"}], "formation_energy_with_fermi_level_at_valence_band_top_eV": {"+4": -4.94, "+3": -2.11, "+2": -0.11, "+1": null, "0": null}, "formation_energy_with_fermi_level_in_mid_gap_eV": 2.53, "growth_for_these_energies": {"favours_the_defect": "most", "chemical_potentials_from_elements_at_0_K_eV": {"Ge": 0.0}, "in_equilibrium_with": ["elemental Ge"]}, "opposite_growth": {"chemical_potentials_from_elements_at_0_K_eV": {"Ge": -3.25}, "in_equilibrium_with": ["O₂ gas at 1000 K and 1 bar"], "adds_to_formation_energy_eV": 3.25}, "capture_of_a_carrier": {"charge_before": 2, "captures": "hole", "zero_phonon_line_eV": 2.0, "relaxation_energy_eV": 1.28, "mean_phonon_energy_meV": 71, "huang_rhys_factor": 18.1, "classical_barrier_to_nonradiative_capture_eV": 0.1, "emission_peak_if_radiative_eV": null, "emission_width_at_300_K_eV": null}}, "ground_state": {"method": "r²SCAN", "program": "our DFT code", "energy_above_hull_meV_per_atom": 0, "magnetic_order": "none"}, "notes_on_the_results": {"notes": ["Aligned by the mean electrostatic potential, HSE06's valence-band top lies 0.93 eV below r²SCAN's, and its conduction-band bottom 0.32 eV above r²SCAN's, whose gap is 2.48 eV with the supercell's settings. Unless it is said below, a deep level stays put while those edges move, so its depth changes by that edge's shift.", "The formation energies and levels are from single points in our DFT code with r²SCAN, at the same k-point, on the structures that VASP relaxed: the perfect cell's and the defect's at charges of +4, +3, +2 and 0. The elements' energies are our DFT code's too, as the chemical potentials are. The structures, the spins, the orbitals that decide which states count, the band masses, the changes in the larger supercell and the relaxation that follows a capture are VASP's. So are r²SCAN's own gap and band edges above.", "With r²SCAN, VASP also relaxed the states that are stable or nearly so in a larger supercell, of 234 atoms whose images lie 13.5 Å apart, and corrected them likewise. That changed their energies by −0.15 eV at +4, −0.21 eV at +3 and −0.27 eV at +2. The results include those changes, while the structures, the relaxation that follows a capture and any other state's energy are the first cell's. A still larger cell might move the formation energy by up to as much again, either way.", "The level (+4/+2) takes more than one electron at once (negative U), and there the charge +3 lies 0.42 eV higher. The level (+1/0) is shallow: no deeper state of its electron was found by a search that began in PBEsol, and a hydrogen-like model with a calculated band mass of 0.27 free-electron masses binds it by roughly 0.022 eV.", "At a charge of +2, it has 4 O at 1.78 to 2.00 Å, and one Ge atom has moved 1.1 Å away from it. At a charge of +4, it has 4 O at 1.73 to 1.83 Å, and one Ge atom has moved 1.6 Å away from it.", "At a charge of +2 the defect can capture a hole from the valence-band top, which frees 2.00 eV. The atoms then move, by 1.9 amu^½ Å in mass-weighted distance, and give 1.28 eV to phonons, so the emission peaks at 0.72 eV. Of that relaxation, 0.32 eV is the correction for the cell's size, mostly for the ions' polarisation beyond it. The motion and its forces are only those within the cell. By the forces that set off that motion, the phonons' mean energy is 71 meV, and so the Huang–Rhys factor is 18. That makes the band 0.71 eV wide at half its height in the cold, and 0.75 eV at 300 K. The two states' parabolas cross 0.10 eV up, which is the classical barrier to capture without light. Any error in HSE06's gap passes into these energies. This capture is at the level (+3/+2), 2.00 eV above the valence-band top and 1.74 eV below the conduction-band bottom. That isn't among the levels above, since the state at a charge of +3 misses being stable by 0.42 eV where it comes nearest. In that state, with one unpaired electron and 75% of the atoms' spin on two Ge and four O, it has 4 O at 1.75 to 1.91 Å, and one Ge atom has moved 1.2 Å away from it. Stiff modes rule the phonons' mean energy, so the Huang–Rhys factor is a lower bound. By these energies so much of what the capture frees goes to phonons that it would hardly give light, so its peak and width are only for information. In our tests in GaN, this method's emission peaks were 0.15 to 0.9 eV too low.", "No run was made at a negative charge, since the search stops where PBEsol shows no level of the defect's own for more electrons, so such a state isn't ruled out. No search was made for a distortion that traps its electron on the host's atoms, and one so light is taken to stay free.", "O₂ is taken as no richer than at 1000 K and 1 bar, and all else is at 0 K. With the Fermi level near enough to the valence-band top its energy is below zero, so it would form until it had pushed the Fermi level back.", "The size correction reaches 2.9 eV in the first supercell, so the energy at a charge of +4 and +3 is less sure. Each charge's spin was chosen in PBEsol, at a k-point that splits degenerate levels, so a higher one may be the true one. Only the nearest neighbours are listed, so longer bonds may be left out. HSE06 often makes so wide a gap too narrow, by a few tenths of an eV or, in the widest, by over 2 eV, so levels may lie further from one edge or both than is given, and one just inside the true gap may be missed. The edges' error also passes into the formation energies of charged states, and of those with a shallow or localised carrier.", "At some charges this defect may be lower with a carrier that traps itself beside it, since such a trap wasn't sought at every charge. So the values that this is likeliest to change aren't given, and the others are for the structures that were found."]}, "run_times": {"this_property": ["Our DFT code, r²SCAN single point, 6 runs: from 4 s (6 atoms, 160 k-points) to 2.6 min (97 atoms, 1 k-point, spin-polarised, charged cell) on 4 vCPUs, summing to 7.6 min.", "Our DFT code, HSE06 single point (6 atoms, 200 k-points): 10 s on 16 vCPUs (AMD EPYC).", "Our DFT code, r²SCAN single point with band energies (6 atoms, 490 k-points, bands at 4 k-points): 6 s on 4 vCPUs (AMD EPYC).", "Our DFT code, r²SCAN DFPT Γ-point phonons, permittivity and Born charges with their ground state (6 atoms, 250 k-points, 250-point k-mesh for the density and further k-points of its own for the field's response): 24 s on 4 vCPUs (AMD EPYC).", "pydefect, finite-size charge corrections, 25 runs: 2 to 3 s each on 4 vCPUs (AMD EPYC), summing to 62 s.", "Its runs, timed or not, include those on the perfect crystal, and any on an element, but not those behind its hull of competing phases."]}}